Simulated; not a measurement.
{"what": "The least recoil energy that knocks Br off a surface, as in sputtering and in the ion step of plasma atomic layer etching", "surface": "bare Si(100), with buckled dimers (p(2×2)), then modified (added HBr: 4 in the cell, or 3.4 per nm²)", "kick": "It's given to the Br atom, along the outward normal.", "series": "Other records change the material, its ending, the modifier, its coverage, the kicked atoms or the angle.", "method": "Born–Oppenheimer molecular dynamics in plane-wave PAW DFT, with r²SCAN in VASP, a cutoff of 400 eV and no dipole correction. It has a shifted 2×2 mesh, Gaussian smearing of 0.08 eV, whose free energy it follows, and the PAW files Br, H and Si.", "search": "The kicked atoms are given one common velocity, and the rest start still, at 0 K. Velocity Verlet moves them on VASP's forces, with no thermostat and a time step that keeps each move under about 0.1 Å. As bonds stretch, the electrons are solved again from spin-polarised starts, and a lower state is taken. A trial near the threshold then goes back to about where that state became the lower. The energy that it still gains is added to the outward motion of the kicked atoms and their ligands. A trial ends once the leading atom has turned back, or has come clear, with whatever it carries, by 2.5 Å more than the covalent radii's sum and at least 4 Å, or by 0.8 Å less once it's over the whole slab and pulled by under 0.2 eV/Å. One that does neither in 1.6 ps or 700 steps, or that nears the slab's next image, counts as not leaving. One that is clear counts as leaving if it has energy to spare. That is its kinetic energy along the normal, less the binding that remains and the numerical drift of the total energy, of which a hot molecule, or one with atoms that weren't kicked, is charged only its rise's share. The binding comes from the slab and the fragment calculated apart, each neutral and as it stands. Kicks are tried until one that takes it off and one that doesn't lie within 6%. That assumes that a stronger kick never does less, which can fail where the atom runs into others or can take them with it. Where that seemed likely, a weaker kick was tried too.", "limits": "This is one site and one direction, and counts only the first flight. What leaves is taken to be neutral, and the electrons stay in their lowest state that was found. Their total spin is free to change, which a real flight may be too quick for, and would then cost more. There are no vibrations, which would spread the threshold, and no spin–orbit coupling, which would lower it for a heavy open-shell atom. It isn't the ion energy at which sputtering begins, since an ion passes on only part of its energy, and that has to be turned outwards.", "check_against_measurements": "Three thresholds in r²SCAN were checked against electron-beam damage. A threshold's largest part is the energy to free an atom, which was checked by 24 elements' cohesive energies, without zero-point or spin–orbit terms. In r²SCAN those are a mean of 0.36 eV (6%) off, and the differences between elements 0.51 eV (25%), of which 94% have the right sign. The three thresholds meet the marks that were set beforehand, but those differences miss theirs, of 20%, so a comparison between elemental solids is rough. Its bonds to other elements weren't checked.", "slab": "Br₄H₂₀Si₅₆, over 118 Å². The slab was cut from the bulk crystal, with 7 atomic layers and an H-capped back. The lowest 2 layers and their H are held. Of the surface before its modification: The p(2×2) buckling stands in for the real face's closely related c(4×2). The modified layer is the lowest, in r²SCAN+rVV10 in our DFT code, of those that learned potentials proposed after 8,352 trial structures. A plasma leaves a layer that is less ordered, and often thicker. Its lattice is r²SCAN+rVV10's, from our DFT code. Its free atoms were relaxed in r²SCAN in VASP, to a largest force of 0.04 eV/Å.", "threshold_in_r²SCAN": {"eV": 4.88, "between_eV": [4.749, 5.01], "found": "where the spare energy vanishes, by interpolation", "the_Br_leaves_just_above_it_as": "Br", "ratio_to_the_frozen_removal_energy": 1.34}, "the_kicked_atoms": {"about": "In r²SCAN, before the kick. Bonds are judged by distance, up to 1.25 times the covalent radii's sum, but none is counted between a compound's cations, and only one for an H on a non-metal. Bader's charges scatter by about 0.1 e between like atoms, and divide a bond between the host's own atoms unreliably.", "kicked_mass_Da": 79.9, "depth_of_the_Br_under_the_highest_atom_Å": 0.0, "bonds_to_the_rest_Å": {"Br–Si": [2.24]}, "Bader_charges_e": {"the_kicked_Br": -0.67, "mean_of_the_atoms_that_hold_it": {"Si": 0.52}}, "the_slab's_gap_on_these_k_points_eV": 1.64}, "frozen_removal_energy": {"about": "The energy to take the kicked atoms far away with every atom frozen, theirs and the slab's, as single points on the r²SCAN structure. The slab and the free atoms are each neutral, and each the lowest that a few starting spins led to. The other methods start from r²SCAN's electronic states, and only rVV10 has long-range dispersion. Nothing relaxes, so it's more than a desorption energy.", "eV": {"r²SCAN": 3.65, "r²SCAN+rVV10": 3.78, "PBEsol": 3.84, "RPBE": 3.33, "HSE06": 3.6}, "the_methods": "agree that it costs energy", "spread_eV": 0.51, "spread_%_of_r²SCAN's": 14.0, "moments_in_r²SCAN_μB": {"free Br": 1, "the slab that is left": 1.0}}, "trials_in_r²SCAN": [{"kick_eV": 4.749, "outcome": "Br comes clear, but would fall back", "after_fs": 159, "steps_calculated": 73, "highest_rise_Å": 2.82, "kinetic_energy_along_the_normal_eV": 0.29, "binding_that_remains_eV": 0.44, "spare_eV": -0.18, "gained_by_changes_of_spin_state_eV": 0.03, "drift_of_the_total_energy_%_of_the_kick": 0.7}, {"kick_eV": 5.01, "outcome": "Br leaves", "after_fs": 144, "steps_calculated": 66, "highest_rise_Å": 2.92, "kinetic_energy_along_the_normal_eV": 0.59, "binding_that_remains_eV": 0.38, "spare_eV": 0.17, "gained_by_changes_of_spin_state_eV": 0.02, "drift_of_the_total_energy_%_of_the_kick": 0.7}, {"kick_eV": 5.409, "outcome": "Br leaves", "after_fs": 128, "steps_calculated": 59, "highest_rise_Å": 3.0, "kinetic_energy_along_the_normal_eV": 1.07, "binding_that_remains_eV": 0.32, "spare_eV": 0.71, "gained_by_changes_of_spin_state_eV": 0.02, "drift_of_the_total_energy_%_of_the_kick": 0.7}], "the_slowest_flight_that_left": {"about": "In r²SCAN, after the kick of 5.01 eV. The rise, the kinetic energy and the pull are along the normal, for the centre of mass of the kicked atoms with any ligands that hung on them, less any that have broken away. Their moment is that within the PAW spheres, which hold only part of it.", "columns": ["fs", "rise_Å", "kinetic_energy_eV", "the_cell's_potential_energy_eV", "pull_back_eV_per_Å", "moment_μB"], "rows": [[16.19, 0.54, 4.17, 0.78, 2.23, 0.0], [33.79, 1.06, 3.0, 1.74, 2.2, 0.0], [53.59, 1.54, 2.0, 2.69, 1.94, 0.0], [77.79, 2.01, 1.19, 3.49, 1.47, 0.0], [110.79, 2.5, 0.74, 3.88, 0.53, 0.44]], "hardest_pull_eV_per_Å": 2.3, "at_a_rise_of_Å": 0.75, "as_Br_comes_clear": {"angle_from_the_normal_deg": 21, "kinetic_energy_of_its_sideways_motion_eV": 0.09, "kinetic_energy_of_the_slab_eV": 0.42, "largest_move_of_an_atom_of_the_slab_Å": 0.35}}, "least_energy_of_a_particle_that_could_give_the_kick": {"about": "By the kinematics of one elastic head-on collision, from the r²SCAN threshold. They hold only for one direct hit from behind the atom, as by an electron that has crossed a thin foil, and aren't thresholds for a plasma's ions.", "an_ion_eV": {"He": 26.9, "Ne": 7.58, "Ar": 5.49, "Kr": 4.89, "Xe": 5.19}, "an_electron_keV": 154.0}, "tests_of_the_method": {"The frozen removal energy in r²SCAN on a Γ-centred 3×3 mesh": {"eV": 3.65, "difference_eV": 0.0, "difference_%": 0.0}}, "structure": {"about": "In Å, with atoms counted from 0.", "cell": [[10.872, 0.0, 0.0], [0.0, 10.872, 0.0], [0.0, 0.0, 25.0]], "symbols": ["Si", "Si", "Si", "Si", "Si", "Si", "Si", "Si", "Si", "Si", "Si", "Si", "Si", "Si", "Si", "Si", "H", "H", "H", "H", "H", "H", "H", "H", "H", "H", "H", "H", "H", "H", "H", "H", "Si", "Si", "Si", "Si", "Si", "Si", "Si", "Si", "Si", "Si", "Si", "Si", "Si", "Si", "Si", "Si", "Si", "Si", "Si", "Si", "Si", "Si", "Si", "Si", "Si", "Si", "Si", "Si", "Si", "Si", "Si", "Si", "Si", "Si", "Si", "Si", "Si", "Si", "Si", "Si", "H", "H", "H", "Br", "H", "Br", "Br", "Br"], "positions": [[5.436, 5.436, 2.928], [8.154, 8.154, 2.928], [5.436, 0.0, 2.928], [8.154, 2.718, 2.928], [0.0, 5.436, 2.928], [2.718, 8.154, 2.928], [0.0, 0.0, 2.928], [2.718, 2.718, 2.928], [9.513, 6.795, 4.287], [1.359, 9.513, 4.287], [9.513, 1.359, 4.287], [1.359, 4.077, 4.287], [4.077, 6.795, 4.287], [6.795, 9.513, 4.287], [4.077, 1.359, 4.287], [6.795, 4.077, 4.287], [4.622, 4.638, 2.007], [6.25, 6.233, 2.007], [7.356, 7.339, 2.007], [8.951, 8.968, 2.007], [4.644, 10.056, 2.0], [6.227, 0.815, 2.0], [7.338, 1.927, 2.0], [8.969, 3.509, 2.0], [0.791, 6.251, 2.0], [10.08, 4.62, 2.0], [3.533, 8.945, 2.0], [1.903, 7.362, 2.0], [0.814, 0.798, 2.007], [10.057, 10.074, 2.007], [1.92, 1.904, 2.007], [3.515, 3.532, 2.007], [8.174, 5.416, 5.643], [0.026, 8.128, 5.645], [8.133, 0.02, 5.643], [10.845, 2.744, 5.645], [2.698, 5.456, 5.643], [5.409, 8.18, 5.645], [2.738, 10.852, 5.643], [5.462, 2.692, 5.645], [1.363, 6.791, 7.084], [4.073, 9.517, 7.084], [1.357, 1.361, 6.917], [4.079, 4.075, 6.917], [6.793, 6.797, 6.917], [9.515, 9.511, 6.917], [6.799, 1.355, 7.084], [9.509, 4.081, 7.084], [0.0, 5.436, 8.483], [2.718, 8.154, 8.483], [0.0, 0.001, 8.234], [2.718, 2.719, 8.234], [5.436, 5.436, 8.234], [8.153, 8.154, 8.234], [5.436, 10.872, 8.483], [8.154, 2.718, 8.483], [4.159, 6.731, 9.724], [6.86, 9.431, 9.724], [4.012, 1.442, 9.723], [6.712, 4.142, 9.723], [9.448, 6.878, 9.723], [1.277, 9.578, 9.723], [9.595, 1.295, 9.724], [1.424, 3.995, 9.724], [3.226, 4.928, 10.915], [5.939, 7.651, 10.965], [2.21, 0.509, 10.914], [4.932, 3.222, 10.964], [7.646, 5.945, 10.915], [10.368, 8.658, 10.964], [8.662, 10.364, 10.915], [0.504, 2.215, 10.965], [10.729, 8.296, 12.362], [5.579, 8.011, 12.363], [5.293, 2.86, 12.362], [2.825, 10.768, 12.984], [0.143, 2.575, 12.363], [8.049, 10.977, 12.985], [2.614, 5.541, 12.985], [8.261, 5.332, 12.984]], "held_atoms": [0, 1, 2, 3, 4, 5, 6, 7, 8, 9, 10, 11, 12, 13, 14, 15, 16, 17, 18, 19, 20, 21, 22, 23, 24, 25, 26, 27, 28, 29, 30, 31], "kicked_atoms": [78], "direction_of_the_kick": [0, 0, 1], "moves_of_over_0.2_Å_by_the_end_of_the_trial_at_5.01_eV": {"Si 51": [-0.02, 0.13, 0.24], "Si 52": [-0.13, 0.02, 0.24], "Si 56": [-0.04, 0.06, 0.29], "Si 63": [-0.06, 0.04, 0.29], "Si 64": [0.1, -0.1, 0.16], "Si 67": [0.1, -0.11, 0.31], "H 73": [0.13, 0.08, 0.14], "H 74": [0.09, -0.09, 0.31], "H 76": [-0.09, -0.13, 0.14], "Br 78": [0.33, -0.34, 2.92]}}, "run_times": ["r²SCAN relaxation in VASP (80 atoms): 208 s on 32 vCPUs (AMD EPYC).", "single point in VASP (r²SCAN), 7 runs (79 to 80 atoms): 79 to 295 s each on 32 vCPUs (AMD EPYC).", "single points of a free atom or molecule in VASP, in several spin states (r²SCAN) (1 atoms): 54 s on 16 vCPUs (AMD EPYC).", "a leg of a r²SCAN trajectory in VASP, 4 runs (80 atoms): 625 to 5,409 s each on 32 vCPUs (AMD EPYC).", "single points in VASP (r²SCAN, r²SCAN+rVV10, PBEsol, RPBE), 2 runs (79 to 80 atoms): 116 to 229 s each on 32 vCPUs (AMD EPYC, Intel Xeon).", "single points of a free atom or molecule in VASP, in several spin states (r²SCAN, r²SCAN+rVV10, PBEsol, RPBE) (1 atoms): 83 s on 16 vCPUs (AMD EPYC).", "r²SCAN single point in VASP, with Bader's charges by critic2 (80 atoms): 88 s on 32 vCPUs (Intel Xeon).", "single points in VASP (r²SCAN, HSE06), 2 runs (79 to 80 atoms): 510 to 1,732 s each on 32 vCPUs (AMD EPYC, Intel Xeon).", "single points of a free atom or molecule in VASP, in several spin states (r²SCAN, HSE06) (1 atoms): 62 s on 16 vCPUs (Intel Xeon)."]}